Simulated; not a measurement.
{"formula": "RbBF4", "space_group": "Pnma", "property": "surface energy and band edges", "of": {"face": "(2 1 0)", "termination": "F, with F at 0.36 Å and RbBF2 at 1.02 Å beneath it as cut"}, "method": {"name": "r²SCAN on a slab, with HSE06 for the band edges that are marked so", "program": "our DFT code", "known_error": "In our tests on ten faces, ionisation energies were on average 0.4 eV off in HSE06 and 0.8 in r²SCAN, and up to 1.1 and 1.7 too low (MgO), and seven faces' affinities 0.3 and 0.4 eV off on average, and up to 0.9 and 1.2; the surface energy is untested."}, "notes": ["The band edges are the crystal's own, and leave out the face's states in the gap.", "The cut breaks 19.3 Rb–F (2.89 to 3.36 Å) bonds per nm², for the two new faces together.", "The slab is bare and stoichiometric. A learned potential (PET-OMat) chose its cut and starting positions, from which r²SCAN relaxed it, with its middle held. A reconstruction may have been missed.", "The remaining notes are on the crystal's structure and ground state.", "The gap of a halide in r²SCAN is typically 25 to 35% too narrow, by our tests."], "caution": "Some of these results are doubtful; see the notes after them.", "values": {"surface_energy_J_per_m2": 0.15, "ionisation_energy_eV": 9.53, "electron_affinity_eV": 0.59, "ionisation_energy_hse06_eV": 10.72, "electron_affinity_hse06_eV": 0.39, "filled_surface_states_above_valence_top_eV": 0.29, "tensile_surface_stress_averaged_over_directions_N_per_m": 0.2, "outer_atoms_move_out_from_slab_middle_A": {"F": -0.02}}, "structure": {"cell": {"a": 9.089, "b": 5.514, "c": 7.246}, "sites": [["Rb", "4c", 0.1858, 0.25, 0.1601], ["B", "4c", 0.0617, 0.25, 0.6934], ["F", "4c", 0.173, 0.25, 0.5599], ["F", "4c", 0.4228, 0.25, 0.8882], ["F", "8d", 0.0772, 0.0428, 0.8057]], "relaxed_in": "r²SCAN", "starting_structure": "a calculated one from the Materials Project", "slab": {"atoms": 120, "thickness_A": 17.5, "surface_cell": {"a": 7.25, "b": 14.29, "gamma": 90.0}}}, "ground_state": {"method": "r²SCAN", "program": "our DFT code", "energy_above_hull_meV_per_atom": 0, "magnetic_order": "none"}, "notes_on_the_results": {"notes": ["The gap is wider than any in our tests, so the band edges may be off by more than in those.", "The remaining notes are on the crystal's structure and ground state.", "Only estimates put some other structures of this formula higher, so one may still be lower. They rest partly on a stored DFT result in ABINIT's r²SCAN, shifted by a fit to the scale of our DFT code's r²SCAN, and partly on a structure that a learned potential relaxed, and DFT didn't."]}, "run_times": {"this_property": ["The learned potential PET-OMat, first guess at the structure, which DFT may not use (24 atoms): 10 s on 4 vCPUs (AMD EPYC).", "The learned potential PET-OMat, screening and relaxations of candidate slabs, 4 runs: from 2.1 min (at most 128 atoms, 1 face) to 7.7 min (at most 128 atoms, 12 faces) on 16 vCPUs, summing to 19 min.", "Our DFT code, r²SCAN relaxation in a fixed cell, 8 runs (cell with vacuum): from 16 s (48 atoms, 6 k-points, 6 steps) to 89 s (120 atoms, 6 k-points, 7 steps) on 16 vCPUs, summing to 6.3 min.", "Our DFT code, r²SCAN single point, 10 runs (cell with vacuum): from 10 s (48 atoms, 6 k-points) to 43 s (120 atoms, 6 k-points) on 16 vCPUs, summing to 3.3 min.", "Our DFT code, r²SCAN single point, 5 runs: from 11 s (24 atoms, 42 k-points) to 41 s (48 atoms, 6 k-points, cell with vacuum) on 4 vCPUs (Intel Xeon), summing to 2.3 min.", "Our DFT code, r²SCAN single point with band energies, 4 runs (cell with vacuum): from 38 s (72 atoms, 12 k-points, bands at 18 k-points) to 97 s (120 atoms, 6 k-points, bands at 14 k-points) on 16 vCPUs, summing to 4.2 min.", "Our DFT code, r²SCAN single point with band energies, 2 runs (24 atoms, bands at 1 k-point): 10 s (18 k-points) and 24 s (24 k-points) on 4 vCPUs (Intel Xeon).", "Our DFT code, HSE06 single point with band energies (24 atoms, 18 k-points, bands at 3 k-points): 15 s on 16 vCPUs (AMD EPYC).", "Our DFT code, HSE06 single point, 4 runs (cell with vacuum): from 50 s (48 atoms, 6 k-points) to 66 s (72 atoms, 2 k-points) on 16 vCPUs, summing to 3.7 min.", "Together these used 10 vCPU-hours.", "These runs were for 4 cuts of its faces together."]}}